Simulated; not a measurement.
{"formula": "SrCaSb", "space_group": "I4/mmm", "property": "Seebeck coefficient against doping and temperature", "of": {"carriers": "holes"}, "method": {"name": "Boltzmann equation at a constant relaxation time, on r²SCAN's bands with spin–orbit coupling and without rVV10", "program": "The DFT code and BoltzTraP2 26.3.1", "known_error": "In our tests on 18 doped crystals with gaps under 1 eV in r²SCAN, it missed 76 measured coefficients by 24 μV/K in the median, and nine in ten by under 100."}, "notes": ["BoltzTraP2 interpolated the bands from 128 k-points that symmetry leaves distinct, and misses further points near the edges by about 3 meV.", "The undoped values hang on the gap, and the coefficient above all on the assumption that electrons and holes have the same relaxation time.", "Each mass is that of one parabolic band with as many holes and the same conductivity or Seebeck coefficient. Those are of the holes alone, and count the undoped crystal's own among them.", "The values without an axis are for grains of all orientations side by side.", "While one sign of carrier conducts, the coefficient depends on how the relaxation time changes with energy, and not on its length. The second set of values has scattering in proportion to the density of states, which in doped crystals missed measurements by more, nearly always falling short, and sometimes had the wrong sign.", "The highest power factor is sought among the dopings of 10¹⁷ to 10²¹ per cm³ that give the coefficient the carriers' own sign, and leave the Fermi level within 0.5 eV of the gap.", "Doping only moves the Fermi level in the static crystal's bands, which is crude at 10²¹ per cm³. Phonon drag and polarons are left out, and whether the crystal can be so doped or so heated isn't calculated."], "caution": "Some of these results are doubtful; see the notes after them.", "values": {"net_doping_per_cm3": [1e+18, 1e+19, 1e+20, 1e+21], "seebeck_coefficient_microvolt_per_K": {"300 K": [461, 472, 276, 78], "600 K": [-225, -138, 258, 118], "900 K": [-197, -188, -49, 132]}, "seebeck_coefficient_with_scattering_by_density_of_states_microvolt_per_K": {"300 K": [31, 467, 284, 93], "600 K": [-299, -267, 179, 120], "900 K": [-228, -225, -150, 120]}, "seebeck_coefficient_by_axis_microvolt_per_K": {"a": {"300 K": [454, 477, 281, 86], "600 K": [-225, -138, 264, 125], "900 K": [-194, -184, -41, 138]}, "c": {"300 K": [489, 457, 258, 43], "600 K": [-227, -141, 230, 79], "900 K": [-215, -207, -86, 90]}}, "conductivity_over_relaxation_time_1e18_per_ohm_m_s": {"300 K": [0.016, 0.13, 1.3, 11], "600 K": [0.71, 0.62, 1.2, 9.5], "900 K": [3.2, 3.0, 2.5, 8.4]}, "conductivity_over_relaxation_time_by_axis_1e18_per_ohm_m_s": {"a": {"300 K": [0.018, 0.15, 1.4, 13], "600 K": [0.87, 0.76, 1.4, 12], "900 K": [3.9, 3.8, 3.1, 11]}, "c": {"300 K": [0.011, 0.089, 0.87, 5.9], "600 K": [0.39, 0.35, 0.65, 4.4], "900 K": [1.7, 1.6, 1.3, 3.5]}}, "undoped_seebeck_coefficient_microvolt_per_K": {"300 K": -356, "600 K": -233, "900 K": -198}, "undoped_seebeck_coefficient_with_scattering_by_density_of_states_microvolt_per_K": {"300 K": -533, "600 K": -301, "900 K": -228}, "undoped_seebeck_coefficient_by_axis_microvolt_per_K": {"a": {"300 K": -373, "600 K": -233, "900 K": -195}, "c": {"300 K": -288, "600 K": -234, "900 K": -216}}, "undoped_conductivity_over_relaxation_time_1e18_per_ohm_m_s": {"300 K": 0.013, "600 K": 0.72, "900 K": 3.2}, "undoped_conductivity_over_relaxation_time_by_axis_1e18_per_ohm_m_s": {"a": {"300 K": 0.015, "600 K": 0.89, "900 K": 3.9}, "c": {"300 K": 0.0074, "600 K": 0.4, "900 K": 1.7}}, "undoped_carriers_of_each_sign_per_cm3": {"300 K": 2.2e+17, "600 K": 1.4e+19, "900 K": 6.8e+19}, "fermi_level_below_the_valence_band_top_eV": {"300 K": [-0.15, -0.09, -0.03, 0.06], "600 K": [-0.2, -0.19, -0.1, 0.05], "900 K": [-0.22, -0.21, -0.16, 0.03]}, "conductivity_mass_in_electron_masses": {"300 K": [2.2, 2.2, 2.2, 2.6], "600 K": [2.6, 2.6, 2.7, 3.0], "900 K": [3.1, 3.1, 3.1, 3.4]}, "seebeck_mass_in_electron_masses": {"300 K": [4.0, 4.0, 3.9, 2.7], "600 K": [2.8, 2.8, 2.8, 2.2], "900 K": [2.3, 2.3, 2.2, 1.9]}, "highest_power_factor_over_relaxation_time_1e10_W_per_m_K2_s": {"300 K": 12, "600 K": 16, "900 K": 15}, "doping_at_that_power_factor_per_cm3": {"300 K": 3e+20, "600 K": 5e+20, "900 K": 9e+20}, "seebeck_coefficient_at_that_power_factor_microvolt_per_K": {"300 K": 183, "600 K": 178, "900 K": 141}, "gap_of_these_bands_eV": 0.33}, "structure": {"cell": {"a": 4.866, "c": 17.274}, "sites": [["Sr", "4e", 0, 0, 0.1744], ["Ca", "4c", 0, 0.5, 0], ["Sb", "4e", 0, 0, 0.3692]], "relaxed_in": "r²SCAN+rVV10", "starting_structure": "a calculated one from the Alexandria database"}, "ground_state": {"method": "r²SCAN+rVV10", "program": "dft", "energy_above_hull_meV_per_atom": 0, "magnetic_order": "none"}, "notes_on_the_results": {"notes": ["The undoped crystal's own electrons and holes change the coefficient by 10 μV/K or more up to 10¹⁸ per cm³ at 300 K, up to 10²⁰ at 600 K and up to 10²¹ at 900 K, and the second set's often at heavier doping and lower temperature too. Those values, of which some even have their sign reversed, hang on the gap, and on giving electrons and holes the same relaxation time. r²SCAN usually makes a gap too narrow. HSE06 gives these bands a gap of 0.59 eV.", "The bands have a gap of 0.33 eV, against a gap of 0.33 eV without spin–orbit coupling.", "Within 0.3 eV of their top, the valence bands have maxima at a point near k = (0.38, 0.38, 0.93) (4 valleys). Here k is in the reciprocal axes of the conventional cell. Valleys with a barrier of under 15 meV between them count as one.", "The remaining notes are on the crystal's structure and ground state.", "In r²SCAN+rVV10, a gap as narrow as this crystal's is often half the real one, or less."]}, "run_times": {"this_property": ["r²SCAN single point, 2 runs (6 atoms): 6 s (75 k-points) and 10 s (243 k-points) on 4 vCPUs (AMD EPYC).", "r²SCAN single point with band energies, 2 runs (6 atoms, 147 k-points): 8 s (bands at 23 k-points) and 16 s (bands at 62 k-points) on 4 vCPUs (AMD EPYC).", "r²SCAN+SOC single point with band energies, 3 runs (6 atoms, 100 k-points): from 10 s (bands at 30 k-points) to 16 s (bands at 75 k-points) on 16 vCPUs (AMD EPYC), summing to 40 s.", "BoltzTraP2, band interpolation and Boltzmann transport (6 atoms, 6 bands, 128 irreducible k-points): 3 s on 4 vCPUs (Intel Xeon).", "BoltzTraP2, band interpolation and search for valleys (6 atoms, 6 bands, 128 irreducible k-points): 2 s on 4 vCPUs (Intel Xeon).", "Together these used 14 vCPU-minutes."]}}